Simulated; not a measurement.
{"formula": "MgNbPd6", "space_group": "P4/mmm", "property": "surface energy and work function", "of": {"face": "(1 0 0)", "terminations": ["4 Pd, with MgNbPd2 at 1.97 Å beneath it as cut", "MgNbPd2, with 4 Pd at 1.97 Å beneath it as cut"]}, "method": {"name": "r²SCAN on a slab", "program": "dft", "known_error": "In our r²SCAN tests, work functions were 0.2 eV too low on average and up to 0.7 (37 faces of 16 crystals), and five elements' mean surface energies within 21% of measurement; compounds' are untested."}, "notes": ["The surface stress is rough: in our test on one face of a metal, it went from 0.8 to 1.9 N/m with the mesh and the thickness.", "The slab's two sides differ, so its energy and stress are their means, and any pair of numbers is in the order of the terminations.", "The slab is bare and stoichiometric. A learned potential (PET-OMat) chose its cut and starting positions, from which r²SCAN relaxed it, with its middle held. A reconstruction may have been missed, and no other thickness was tried."], "structure": {"cell": {"a": 3.944, "c": 7.827}, "sites": [["Mg", "1a", 0, 0, 0], ["Nb", "1b", 0, 0, 0.5], ["Pd", "1c", 0.5, 0.5, 0], ["Pd", "1d", 0.5, 0.5, 0.5], ["Pd", "4i", 0, 0.5, 0.2564]], "relaxed_in": "r²SCAN", "starting_structure": "a calculated one from the Open Quantum Materials Database", "slab": {"atoms": 24, "thickness_A": 11.8, "surface_cell": {"a": 3.94, "b": 7.83, "gamma": 90.0}}}, "values": {"mean_surface_energy_J_per_m2": 1.93, "work_function_eV": [4.71, 4.46], "mean_tensile_surface_stress_averaged_over_directions_N_per_m": 1.6, "outer_atoms_move_out_from_slab_middle_A": [{"Pd": -0.07}, {"Mg": 0.03, "Nb": -0.19, "Pd": 0.04}]}, "ground_state": {"method": "r²SCAN", "program": "dft", "energy_above_hull_meV_per_atom": 0, "magnetic_order": "none"}, "notes_on_the_results": {"notes": ["The cut breaks 25.9 Pd–Pd (2.74 to 2.81 Å), 13.0 Mg–Pd (2.79 to 2.81 Å) and 13.0 Nb–Pd (2.74 to 2.79 Å) bonds per nm², for the two new faces together."]}, "run_times": {"this_property": ["The learned potential PET-OMat, first guess at the structure, which DFT may not use (8 atoms): 10 s on 4 vCPUs (AMD EPYC).", "The learned potential PET-OMat, screening and relaxations of candidate slabs, 3 runs (at most 112 atoms): from 20 s (1 face) to 2.0 min (13 faces) on 16 vCPUs, summing to 2.9 min.", "r²SCAN relaxation in a fixed cell, 5 runs (cell with vacuum): from 19 s (16 atoms, 100 k-points, 4 steps) to 3.0 min (48 atoms, 30 k-points, 6 steps) on 16 vCPUs (Intel Xeon), summing to 8.1 min.", "r²SCAN single point, 4 runs: from 27 s (8 atoms, 1,666 k-points) to 88 s (8 atoms, 1,862 k-points) on 4 vCPUs (Intel Xeon), summing to 3.1 min.", "r²SCAN single point, 6 runs: from 30 s (16 atoms, 1,064 k-points) to 3.2 min (48 atoms, 56 k-points, cell with vacuum) on 16 vCPUs (Intel Xeon), summing to 8.5 min.", "Together these used 5.4 vCPU-hours.", "These runs were for 5 cuts of its faces together."]}}